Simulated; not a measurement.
{"formula": "K3Nd2AcTe6", "space_group": "C2/m", "property": "effective masses", "method": {"name": "r²SCAN+rVV10 without spin–orbit coupling or phonons, as the bare bands' conductivity masses, averaged over each edge's carriers at 300 K", "program": "Our DFT code and BoltzTraP2 26.3.1", "known_error": "We have no test with 4f electrons in the core, and in our tests against HSE06 with spin–orbit coupling, r²SCAN's mean masses were 8% off for the electrons of 12 semiconductors and 13% off for the holes of nine, which were mostly too light."}, "notes": ["A carrier's mass is the harmonic mean over directions.", "The distance to the next band is the least at one k-point, among the states within 0.1 eV of the edge.", "Spin–orbit coupling on its heavy atoms can change the masses markedly.", "Real 4f levels, which are left out, can lie within the gap, and then take the place of a band edge.", "Coordinates of k are in the reciprocal axes of the conventional cell.", "The remaining notes are on the crystal's structure and ground state.", "Nd is calculated as trivalent, with its 4f electrons held in the core, so their moment and levels are left out. Its PAW file is pslibrary's, regenerated with an added f projector that was set by agreement with VASP.", "The gap in r²SCAN+rVV10 is typically 20 to 30% too narrow, by our tests.", "With spin–orbit coupling a gap in r²SCAN+rVV10 is usually too narrow, so it needn't be nearer the real one than the gap without.", "The ground state's values with spin–orbit coupling are our DFT code's without it, plus the changes that VASP finds in r²SCAN, since our DFT code can't add it with our PAW files that hold 4f electrons in the core."], "caution": "The crystal's structure or ground state is in some doubt; see the notes after the results.", "structure": {"cell": {"a": 8.078, "b": 13.995, "c": 8.545, "beta": 108.4}, "sites": [["K", "2a", 0, 0, 0], ["K", "4g", 0, 0.3363, 0], ["Nd", "4h", 0, 0.1671, 0.5], ["Ac", "2d", 0, 0.5, 0.5], ["Te", "4i", 0.229, 0, 0.7207], ["Te", "8j", 0.2463, 0.3278, 0.7216]], "relaxed_in": "r²SCAN+rVV10", "starting_structure": "a calculated one from the Alexandria database"}, "values": {"electron_mass_mₑ": 0.5, "electron_masses_by_direction_mₑ": {"along b": 0.43, "at 5° from a": 0.45, "at 5° from the normal to the ab plane": 0.69}, "electron_density_of_states_mass_mₑ": 1.2, "effective_density_of_conduction_states_at_300_K_per_cm3": 3.2e+19, "conduction_bottom_at": "zone-boundary point k = (0, 1, 0)", "distance_to_the_next_conduction_band_eV": 0.26, "hole_mass_mₑ": 0.67, "hole_masses_by_direction_mₑ": {"along a": 0.5, "along b": 0.5, "normal to the ab plane": 2.1}, "hole_density_of_states_mass_mₑ": 1.1, "effective_density_of_valence_states_at_300_K_per_cm3": 3.1e+19, "valence_top_at": "Γ", "distance_to_the_next_valence_band_eV": 0.0}, "ground_state": {"method": "r²SCAN+rVV10", "program": "our DFT code", "energy_above_hull_meV_per_atom": 4, "magnetic_order_without_4f_moments": "none"}, "notes_on_the_results": {"notes": ["Two bands meet at the valence top, to within 5 meV.", "The remaining notes are on the crystal's structure and ground state.", "The ground state's band edges weren't searched for again with spin–orbit coupling, so its gap with that may be too wide."]}, "run_times": {"this_property": ["Our DFT code, r²SCAN+rVV10 single point with band energies, 6 runs (12 atoms, 3×3×3 k-mesh): from 27 s (bands at 39 k-points) to 1.8 min (bands at 256 k-points) on 16 vCPUs (Intel Xeon), summing to 7.3 min.", "BoltzTraP2, band interpolation and Boltzmann transport (12 atoms, 6 bands, 774 irreducible k-points): 32 s on 4 vCPUs (AMD EPYC).", "Together these used 2.0 vCPU-hours."]}}